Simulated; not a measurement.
{"formula": "ZnTiSiO5", "space_group": "Cc", "property": "piezoelectric response", "method": {"name": "r²SCAN, from the Berry phases and stresses of strained cells, the Born charges and the vibrations at Γ, at 0 K", "program": "dft", "known_error": "In our tests of r²SCAN on three crystals like wurtzite, d₃₃ was 2 to 20% from the measured one, and a soft crystal's coefficients, or those whose electrons' and atoms' parts largely cancel, can be much further off."}, "notes": ["The coefficients are the independent ones of one domain, in Voigt's notation, with x along a and y in the plane of a and b. e is for a held strain, and d for a free crystal. Both change sign in the inverted crystal.", "The remaining notes are on the crystal's structure and ground state.", "In a wide-gap oxide of Ti, V, Nb, Ta, Mo or W, the gap in r²SCAN is typically 0 to 15% below the measured edge of absorption, by our tests."], "values": {"largest_longitudinal_e_C_per_m2": 2.51, "largest_longitudinal_d_pC_per_N": 15.3, "largest_shear_d_pC_per_N": 23.4, "size_of_hydrostatic_d_pC_per_N": 9.7, "largest_longitudinal_g_mV_m_per_N": 81.6, "largest_thickness_coupling_k2_percent": 15.0, "largest_shear_thickness_coupling_k2_percent": 20.1, "largest_clamped_film_e31f_C_per_m2": 1.3, "largest_harvesting_figure_GPa": 8.1, "e_C_per_m2": {"e11": -1.05, "e12": -0.33, "e13": 0.62, "e15": -1.11, "e24": -0.03, "e26": -0.08, "e31": -0.77, "e32": -0.71, "e33": -1.75, "e35": 0.83}, "d_pC_per_N": {"d11": -8.1, "d12": -0.5, "d13": 7.0, "d15": -13.1, "d24": -0.5, "d26": -1.0, "d31": -2.5, "d32": 2.2, "d33": -9.2, "d35": 11.4}, "elastic_constants_GPa": {"C11": 170, "C12": 124, "C13": 86.2, "C22": 283, "C23": 101, "C33": 177, "C44": 53.2, "C55": 69.8, "C66": 83.1, "C15": 16.0, "C25": -8.2, "C35": -10.0, "C46": -1.7}}, "structure": {"cell": {"a": 7.099, "b": 8.088, "c": 7.268, "beta": 115.95}, "sites": [["Zn", "4a", 0, 0.2072, 0], ["Ti", "4a", 0.1207, 0.4926, 0.3513], ["Si", "4a", 0.1398, 0.154, 0.6275], ["O", "4a", 0.0749, 0.2723, 0.773], ["O", "4a", 0.1373, 0.4114, 0.1265], ["O", "4a", 0.2091, 0.2741, 0.4873], ["O", "4a", 0.3397, 0.0425, 0.7721], ["O", "4a", 0.4517, 0.4715, 0.9916]], "relaxed_in": "r²SCAN", "starting_structure": "a calculated one from the Alexandria database"}, "ground_state": {"method": "r²SCAN", "program": "dft", "energy_above_hull_meV_per_atom": 52, "magnetic_order": "none"}, "notes_on_the_results": {"notes": ["The longitudinal e is largest in size along (x, y, z) = (−0.47, 0.00, 0.88), at −2.51 C/m². Of that, +0.28 comes from the electrons with the atoms held, and −2.79 from the atoms' shifts.", "A plate's most nearly longitudinal thickness vibration has a coupling k² of up to 15.0%, with the plate's normal along c, which is (x, y, z) = (−0.44, 0.00, 0.90). Along it, the static permittivity with the cell held is 20.1, and the stiffness against stretching is 200 GPa. A shear thickness vibration's k² is up to 20.1%, with the normal along (x, y, z) = (−0.96, 0.00, 0.28). Its motion is along (x, y, z) = (0.35, 0.00, 0.94), with an e of 1.59 C/m² in size and a stiffness at zero field of 73.8 GPa. The static permittivity along that normal is 15.4.", "In a film that its substrate holds in the plane, the transverse coefficient e₃₁,f, which is the charge on its faces for a stretch in the plane, is up to 1.30 C/m² in size, with the film's normal along (x, y, z) = (−0.56, 0.00, 0.83). With that normal, e₃₁,f is +1.30 C/m² for a stretch along (x, y, z) = (0.83, 0.00, 0.56), against +0.90 for one across that. Of the +1.30, −0.24 comes from the electrons with the atoms held, and +1.54 from the atoms' shifts. The harvesting figure e₃₁,f²/ε is up to 8.1 GPa, with the normal along (x, y, z) = (−0.56, 0.00, 0.83), where the film's relative permittivity is 23.6.", "In size, the largest longitudinal d is 15.3 pC/N, along (x, y, z) = (−0.47, 0.00, 0.88). The largest voltage coefficient g of a plate with electrodes on its faces, which is d over the free crystal's permittivity, both along its normal, is 81.6 mV m/N, along (x, y, z) = (0.95, 0.00, 0.31). The largest shear coefficient of any cut is 23.4 pC/N in size, with the field along (x, y, z) = (−0.91, 0.00, 0.41), and the shear in a plane that contains the field. The hydrostatic coefficient, which is the polarisation that an equal pressure on all sides gives, is 9.7 pC/N in size."]}, "run_times": {"this_property": ["r²SCAN DFPT Γ-point phonons, permittivity and Born charges with their ground state (16 atoms, 63 k-points, further k-points of its own for the field's response): 93 s on 16 vCPUs (Intel Xeon).", "r²SCAN single point with Berry-phase polarisation, 9 runs (16 atoms, 100 k-points): 24 to 43 s each on 4 vCPUs (Intel Xeon), summing to 5.0 min.", "Together these used 45 vCPU-minutes."]}}